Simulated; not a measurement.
{"property": "capture of carriers at a defect's level", "host": "monoclinic HfO₂", "formula": "HfO2", "space_group": "P2_1/c", "defect": "In on a site of Hf next to N on a site of O", "symbol": "In_Hf–N_O", "level": "(+2/+1)", "lies_on": "site 2 of O's 2 kinds (3 Hf at a mean 2.08 Å in the crystal)", "method": "Every value is calculated by DFT, and not measured, in our plane-wave PAW DFT code. Each is under its method's name: the screened hybrid HSE06; DD-r²SCAN, which is r²SCAN with a share of 1/ε∞ = 0.22 of unscreened exact exchange; the middle-range hybrid HISS; or plain r²SCAN, whose gap is too narrow. The cell has 144 sites, on r²SCAN's lattice, with one mean-value k-point and smooth cutoffs centred on 510 eV (HSE06 and HISS) and 540 eV (DD-r²SCAN and r²SCAN). Each charge's start came from a search of many sites, shapes and spins in r²SCAN and HSE06, on an earlier build. HSE06 relaxed those starts. To find two states that a downhill path joins, one charge's structure is then given the other charge and relaxed. Each method relaxed both states at those spins, and followed each along the line through the minima, with closed shells kept unpolarised. Lower electronic states were searched for at both minima's structures, and not at the other points. The points take a looser SCF tolerance than the default, which moved a test's energy by under 0.2 meV. Where the carrier leaves its orbital on the defect, the difference of the two curves is extended as a straight line. Levels have Kumagai and Oba's correction (Phys. Rev. B 89, 195205), and count from that method's own band edges. The ions beyond the cell are added, as a second vibration that a point charge displaces, to the relaxation energies, Huang–Rhys factors, light, barriers and cross-sections. Cross-sections follow Alkauskas, Yan and Van de Walle (Phys. Rev. B 90, 075202), on each method's anharmonic curves. All take HSE06's electron–phonon coupling with the bands within 26 meV of the edge, uncorrected for the cell's charge, and a point charge's Sommerfeld factor at HSE06's harmonic mean mass. That analysis is by our own code. There is no spin–orbit coupling, dispersion term, vibrational entropy or narrowing of the gap by vibrations.", "lab_check": {"result": "This kind missed most of the marks that were set before it was compared with measurements. Only its levels passed. The figures are HSE06's, mostly for Si, Ge and GaN, and no gate oxide or silicon nitride was checked.", "levels": "Passed in HSE06 and DD-r²SCAN, and missed in the other two. 55 of 57 were found, and missed by 0.13 eV on average (10% of the gap), and by up to 0.67. DD-r²SCAN's missed by 0.13, HISS's by 0.18 and r²SCAN's by 0.28. Differences within a host missed by 0.14 eV, which is 90% of their mean size, though those over 0.2 eV had the right sign in 93% of pairs. The only three in oxides (Ga₂O₃ and ZnO) were all about 0.4 eV too shallow (34 to 71% of their depth). HSE06's gaps of GaN and AlN are 8% too narrow, and the other hybrids' 5 to 16% too wide. Oxides' gaps may be further off.", "relaxation_energies": "Missed. 20 were too large by 0.17 eV on average (53% of the measured mean), as an offset and not a factor, and the other hybrids' were larger still. In GaN about 0.07 eV of that comes from how the measured ones are defined. Changes within a host were good to 28%, and those over 0.1 eV had the right sign in 96% of pairs. Ten phonon energies were 37% too low, largely as they leave out the ions beyond the cell.", "light": "Missed. All 16 energies were too low, by 0.45 eV on average (17%; DD-r²SCAN's missed by 12% and HISS's by 11%) and by up to 1.3 in ZnO, though changes over 0.2 eV within a host all had the right sign. Ten widths in GaN were within 11% on average, but their order was unreliable.", "cross_sections": "Missed badly. 30 of 44 got a value. The 16 that release under three times their relaxation energy were off by a median factor of 10, and by up to 10⁵. The other 14 were off by a median factor of about 6,000, and by up to 10¹⁰ or more, nearly all too low, as were all 7 at attractive centres.", "barriers": "Missed. The cross-sections' own had a value for only 11, which missed by 0.02 eV on average, or as much as their size. Of the 16 classical barriers on the curves, 8 were under 0.1 eV, and the rest were 0.12 to 2.3 eV. So a high barrier or a small cross-section here doesn't show that the real capture is slow."}, "known_error": "A random sample, of 69 levels of 25 defects, was repeated in HSE06 in a cell about twice as large, at one k-point. In gaps over 2 eV the levels moved by 0.3% of the gap on average, the relaxation energies by 1.5% of their mean and the barriers by 5% of theirs. In narrower gaps those were 1.3%, 7% and 27%, the last mostly in a few cases. Cross-sections typically moved under twofold, but at worst by over 10⁵ (in Ge). By the later, fuller set of those repeats, about one in nine distances between the minima, and one in seven Huang–Rhys factors, moved by 10% or more. Searching 26 crossings in all coordinates changed their barriers by about 20% of their mean, and lowered 5 by over 0.1 eV. In a small cell, VASP's HSE06 repeated 172 sums of the two relaxation energies to 0.3% of their mean in the wider gaps, and to 0.5% in the narrower. In one more it ended in another electronic state, and was 55% higher. A barrier that rests on an extended curve is rough. Searching 61 defects again, with three times the random moves, found a lower state at 7 of their 183 stable charges (4%).", "definitions": "Q is the mass-weighted distance along the straight line from the higher charge's minimum (x = 0) to the lower's (x = 1). A charge's relaxation energy is its energy at the other's structure above its own minimum. Its phonon energy is from the cell's curvature along Q about that minimum, and its Huang–Rhys factor counts the phonons in its relaxation. A barrier on the curves is the least classical energy at which the two states meet, with the carrier at its band's edge. Tunnelling or a crossing off the line can make a real activation energy far lower, and a repulsive centre's field adds to it. Marcus's is (released − λ)²/4λ, for the mean relaxation energy λ, where the two are within twofold. A capture is inverted if it releases more than the final charge's relaxation energy. Light's energies are vertical ones, between the level and that band's edge. They're given where they lie in the gap and both charges keep the carrier on the defect, and don't show that it glows. A width is at half height, for a Gaussian. It takes one vibration along the line for all those in the cell, and so is narrower than they would give wherever soft and stiff ones both take part. A cross-section is for direct capture by many phonons alone, into one final structure, and is the coefficient over √(3kT/m), with the density-of-states mass. It leaves out capture through excited or hydrogen-like states, other vibrations, Auger capture and light, so a real one can be far larger. The carrier is taken to be in its band, though many oxides trap holes by themselves. A host's atom between the sites, with an empty site beside it, has sometimes just swung aside by about 1 Å, with its bonds whole. A small v is a vacancy.", "notes_with_values_in_HSE06_unless_they_name_another_method": ["In this host HSE06 traps a hole with no defect, about 0.11 eV from its band's edge. So a defect binds one only by as much as its level is deeper than that.", "Some of these results are doubtful; see the notes after them."], "band_gap_eV": {"HSE06": 5.72, "DD-r²SCAN": 6.58, "HISS": 6.58, "r²SCAN": 4.59}, "level_above_valence_band_eV": {"HSE06": 0.68, "DD-r²SCAN": 0.9, "HISS": 1.0, "r²SCAN": 0.04}, "distance_between_the_minima_u½Å": {"HSE06": 3.0, "DD-r²SCAN": 3.0, "HISS": 3.09, "r²SCAN": 2.69}, "longest_move_of_an_atom_Å": {"HSE06": 0.25, "DD-r²SCAN": 0.25, "HISS": 0.27, "r²SCAN": 0.21}, "part_of_each_relaxation_energy_from_ions_beyond_the_cell_eV": 0.28, "states": [{"charge": 2, "net_spin_μB": 0, "structure_in_HSE06": "One N lies 0.98 Å from a 3-fold site of O, with 1 O at 1.26 Å and 2 Hf at 2.21 to 2.30 Å. One In lies on a 7-fold site of Hf, with 6 O at 2.08 to 2.32 Å. Those two atoms are 3.20 Å apart.", "relaxation_energy_eV": {"HSE06": 1.21, "DD-r²SCAN": 1.28, "HISS": 1.46, "r²SCAN": 0.81}, "phonon_energy_meV": {"HSE06": 30, "DD-r²SCAN": 31, "HISS": 32, "r²SCAN": 28}, "Huang_Rhys_factor": {"HSE06": 34.0, "DD-r²SCAN": 35.0, "HISS": 40.0, "r²SCAN": 22.0}}, {"charge": 1, "net_spin_μB": 1, "structure_in_HSE06": "One N lies 0.91 Å from a 3-fold site of O, with 1 O at 1.38 Å and 2 Hf at 2.14 to 2.25 Å. One In lies on a 7-fold site of Hf, with 6 O at 2.08 to 2.31 Å. Those two atoms are 3.10 Å apart.", "relaxation_energy_eV": {"HSE06": 1.49, "DD-r²SCAN": 1.54, "HISS": 1.65, "r²SCAN": 1.18}, "phonon_energy_meV": {"HSE06": 34, "DD-r²SCAN": 35, "HISS": 36, "r²SCAN": 32}, "Huang_Rhys_factor": {"HSE06": 39.0, "DD-r²SCAN": 39.0, "HISS": 42.0, "r²SCAN": 31.0}}], "electron_capture": {"reaction": "In_Hf–N_O(+2) + e⁻ → In_Hf–N_O(+1)", "centre": "attractive", "energy_released_eV": {"HSE06": 5.04, "DD-r²SCAN": 5.68, "HISS": 5.58, "r²SCAN": 4.55}, "barrier_rests_on_an_extended_curve_in": "HSE06 and r²SCAN", "barrier_on_the_curves_eV": {"DD-r²SCAN": "over 2.5", "HISS": "over 2.5"}, "Marcus's_barrier_eV": {"HSE06": "over 2.5", "DD-r²SCAN": "over 2.5", "HISS": "over 2.5", "r²SCAN": "over 2.5"}, "emitted_light_eV": {"HSE06": 3.55, "DD-r²SCAN": 4.14, "HISS": 3.93, "r²SCAN": 3.37}, "its_width_at_0_K_eV": {"HSE06": 0.6, "DD-r²SCAN": 0.61, "HISS": 0.62, "r²SCAN": 0.56}, "doubts_on_the_cross_section": "In HSE06 the capture releases over three times its relaxation energy, where one vibration gives far too little, and other routes usually take over. An attractive centre often captures much faster through its hydrogen-like states.", "direct_multiphonon_cross_section_at_300_K_cm²": {"HSE06": "under 1e-24", "DD-r²SCAN": "under 1e-24", "HISS": "under 1e-24", "r²SCAN": "under 1e-24"}, "in_HSE06": {"coupling_eV_per_u½Å": 0.026, "coupling_taken_at": "In_Hf–N_O(+2)", "Sommerfeld_factor_at_300_K": 21.0}}, "hole_capture": {"reaction": "In_Hf–N_O(+1) + h⁺ → In_Hf–N_O(+2)", "centre": "repulsive", "energy_released_eV": {"HSE06": 0.68, "DD-r²SCAN": 0.9, "HISS": 1.0, "r²SCAN": 0.04}, "barrier_on_the_curves_eV": {"HSE06": 0.07, "DD-r²SCAN": 0.03, "HISS": 0.04}, "Marcus's_barrier_eV": {"HSE06": 0.08, "DD-r²SCAN": 0.04, "HISS": 0.05, "r²SCAN": 0.23}, "absorbed_light_that_frees_the_carrier_eV": {"HSE06": 2.17, "DD-r²SCAN": 2.44, "HISS": 2.65, "r²SCAN": 1.22}, "direct_multiphonon_cross_section_at_300_K_cm²": {"HSE06": 6.5e-18, "DD-r²SCAN": 2.5e-17, "HISS": 1.8e-17, "r²SCAN": 8.8e-21}, "its_range_among_the_hybrids_in_decades": 0.6, "in_HSE06": {"coupling_eV_per_u½Å": 0.044, "coupling_taken_at": "In_Hf–N_O(+2)", "Sommerfeld_factor_at_300_K": 0.0014, "coefficient_at_300_K_cm³_per_s": 4.3e-11, "cross_section_cm²": {"150 K": 4.4e-19, "450 K": 2.4e-17}, "its_activation_energy_near_300_K_eV": 0.09}}, "agreement_between_methods": {"the_level_lies": {"in the gap's lower half": "HSE06, DD-r²SCAN, HISS and r²SCAN"}, "the_lower_barrier_on_the_curves_is": {"the hole's": "HSE06, DD-r²SCAN, HISS and r²SCAN"}, "the_electron's_capture_is": {"inverted": "HSE06, DD-r²SCAN, HISS and r²SCAN"}, "the_hole's_capture_is": {"not inverted": "HSE06, DD-r²SCAN, HISS and r²SCAN"}, "range_of_λ_among_the_hybrids_as_percent_of_its_mean": 14}, "atoms_in_HSE06": {"orbital_that_takes_the_carrier": "By Löwdin's projections at x = 0.5 and one k-point, which can make like atoms differ, it has 56% on N1 (mostly p), 16% on O1 (mostly p), 7% on O8 (mostly p) and 5% on O10 (mostly p), and 2% on the half of the atoms that is furthest from the defect.", "bonds_and_near_distances_that_change_most_Å_from_+2_to_+1": ["O1–Hf1 2.537 → 2.290", "O8–Hf5 2.215 → 2.077", "O1–N1 1.256 → 1.379", "Hf3–O1 2.358 → 2.247", "Hf4–O1 2.350 → 2.267", "Hf1–N1 2.210 → 2.137"], "columns": "atom | place at x = 0, in Å from the defect's middle | move to x = 1, in Å | moments at x = 0 and 1, in μB | Bader charges likewise", "nearest_atoms": ["N1 | 0.42 0.43 1.48 | -0.08 -0.07 -0.05 | 0.00 0.68 | -0.16 -0.51", "In1 | -0.42 -0.43 -1.48 | -0.01 0.01 0.01 | 0.00 0.00 | 2.02 2.02", "O1 | 0.31 0.59 2.73 | -0.13 0.21 0.00 | 0.00 0.13 | -0.74 -0.91", "O3 | 1.36 -1.38 -0.95 | -0.01 0.01 -0.01 | 0.00 0.00 | -1.34 -1.34", "O4 | -1.12 -1.84 -2.86 | 0.00 0.00 0.01 | 0.00 0.00 | -1.38 -1.38", "O5 | -1.88 0.82 -0.35 | 0.00 0.01 -0.01 | 0.00 0.00 | -1.39 -1.39", "O6 | -1.51 -1.89 -0.17 | 0.00 -0.01 0.00 | 0.00 0.00 | -1.38 -1.38", "Hf2 | 2.25 -0.81 0.84 | -0.08 0.00 0.03 | 0.00 0.02 | 2.73 2.74", "O7 | -1.61 0.76 -3.08 | 0.00 0.00 0.00 | 0.00 0.00 | -1.39 -1.39", "O8 | 0.84 2.71 1.48 | 0.00 0.19 0.03 | 0.00 0.03 | -1.31 -1.36", "O9 | 2.83 0.72 2.22 | -0.04 0.01 -0.01 | 0.00 0.01 | -1.39 -1.39", "O10 | 0.83 -2.12 1.56 | 0.06 -0.16 -0.03 | 0.00 0.03 | -1.32 -1.34", "Hf3 | 1.78 2.30 3.42 | -0.06 0.00 -0.04 | 0.00 0.02 | 2.74 2.76", "Hf4 | -1.42 -0.45 3.93 | 0.06 0.04 -0.05 | 0.00 0.01 | 2.76 2.77", "Hf5 | 2.04 4.43 0.76 | -0.01 0.00 0.01 | 0.00 0.00 | 2.79 2.78"]}, "curves_in_HSE06": {"columns": "x | Q in u½Å | the cell's energy in eV above its own minimum, of In_Hf–N_O(+2) | of In_Hf–N_O(+1). Brackets mark a point that the curve leaves out, as one charge's electrons are changing their state there or before it, and a dash one that wasn't obtained.", "points": ["-1.67 | -5.02 | 2.611 | (7.290)", "-1.22 | -3.66 | 1.396 | 5.282", "-0.79 | -2.37 | 0.594 | 3.591", "-0.38 | -1.14 | 0.139 | 2.219", "0.00 | 0.00 | 0.000 | 1.204", "0.25 | 0.75 | 0.061 | 0.689", "0.50 | 1.50 | 0.242 | 0.310", "0.75 | 2.25 | 0.535 | 0.078", "1.00 | 3.00 | 0.923 | 0.000", "1.33 | 4.01 | 1.540 | 0.143", "1.69 | 5.06 | (2.249) | 0.601", "2.05 | 6.14 | (3.043) | 1.399", "2.43 | 7.28 | – | 2.595"]}, "host_crystal": {"primitive_cell_Å": ["5.1136 0.0000 -0.0068", "0.0000 5.1816 0.0000", "-0.8647 0.0000 5.2237"], "supercell_matrix": [[-1, 2, -1], [1, 2, 1], [2, -1, -1]], "nearest_image_Å": 12.4, "means_over_directions_in_r²SCAN": {"optical_permittivity": 4.55, "static_permittivity": 17.6, "mean_longitudinal_optical_phonon_meV": 83}, "masses_of_one_band_and_valley_in_HSE06": {"electron": {"density_of_states": 1.6, "harmonic_mean": 1.3}, "hole": {"density_of_states": 3.1, "harmonic_mean": 2.7}}}, "notes_on_the_results": {"notes_with_values_in_HSE06_unless_they_name_another_method": ["This In_Hf–N_O(+2) lies 0.90 eV above the lowest that was found at that charge, and so is metastable. The level between the two charges' lowest states is at 1.58 eV from the valence band's edge.", "In_Hf–N_O(+2) is never the lowest charge (a negative U), by at least 0.03 eV: +3 and +1 are equal at 1.61 eV from the valence band's edge.", "At its own structure In_Hf–N_O(+2) has a lower electronic state than the one whose values are given: by 0.18 eV in HSE06 (net spin 2 μB), 0.40 eV in DD-r²SCAN (net spin 2 μB), 0.39 eV in HISS (net spin 2 μB) and 0.17 eV in r²SCAN (net spin 2 μB).", "At the other charge's structure In_Hf–N_O(+2) has a lower electronic state than the one whose values are given: by 0.39 eV in HSE06 (net spin 2 μB), 0.58 eV in DD-r²SCAN (net spin 2 μB), 0.57 eV in HISS (net spin 2 μB) and 0.34 eV in r²SCAN (net spin 2 μB)."]}, "run_times": ["HSE06 relaxation and search for lower electronic states in our DFT code, 4 runs (144 atoms): 33 to 56 s each on one H100.", "HSE06 in our DFT code: both charges' relaxations, the points of both curves, and the searches for lower electronic states (144 atoms): 364 s on one H100.", "HSE06 relaxation of the perfect supercell, and band edges in the primitive cell, in our DFT code (144 atoms): 19 s on one H200.", "HSE06 electron–phonon couplings with the band edges in our DFT code (144 atoms): 77 s on one H100.", "DD-r²SCAN in our DFT code: both charges' relaxations, the points of both curves, and the searches for lower electronic states (144 atoms): 422 s on one H100.", "DD-r²SCAN relaxation of the perfect supercell, and band edges in the primitive cell, in our DFT code (144 atoms): 17 s on one H200.", "HISS in our DFT code: both charges' relaxations, the points of both curves, and the searches for lower electronic states (144 atoms): 437 s on one H100.", "HISS relaxation of the perfect supercell, and band edges in the primitive cell, in our DFT code (144 atoms): 49 s on one H200.", "r²SCAN in our DFT code: both charges' relaxations, the points of both curves, and the searches for lower electronic states (144 atoms): 1,818 s on 32 vCPUs (AMD EPYC 9755).", "r²SCAN relaxation of the perfect supercell, and band edges in the primitive cell, in our DFT code (144 atoms): 20 s on 32 vCPUs (AMD EPYC)."]}